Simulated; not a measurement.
{"material": "amorphous Ca₆₈Zr₂₀B₇Mg₅", "nominal_atomic_percent": {"B": 7.0, "Ca": 68.0, "Mg": 5.0, "Zr": 20.0}, "how_its_cells_were_made": "The learned potential PET-MAD-S 1.6 cooled 6 melts of about 100 atoms (starting temperature 3600 to 4000 K) at 98 to 110 K/ps, with its pressure corrected to DFT's, to 45% of their starting temperature, and then to 300 K in a few ps. VASP, in r²SCAN at one k-point, without spin, then relaxed each glass's atoms and volume at 0 K. So fast a quench leaves more disorder than a real glass has, and the composition may really crystallise or unmix.", "caution": "Some of these results are doubtful; see the notes after them.", "cell": "Number 3 of 6. One cell's values scatter about the glass's.", "atoms_in_the_cell": {"B": 6, "Ca": 67, "Mg": 5, "Zr": 20}, "structure": {"method": "A learned potential's quench, relaxed in r²SCAN by VASP.", "cubic_cell_side_angstrom": 15.209, "positions_angstrom": {"B": [[6.43, 1.04, 14.25], [7.39, 1.36, 12.81], [5.87, 15.12, 6.99], [6.99, 14.94, 0.09], [6.58, 14.99, 8.53], [8.74, 1.59, 1.95]], "Ca": [[5.84, 4.05, 7.53], [3.97, 9.41, 6.74], [3.14, 5.75, 8.9], [11.11, 0.35, 2.16], [4.08, 12.26, 12.87], [10.52, 0.07, 9.15], [11.56, 9.55, 13.4], [2.42, 14.01, 9.73], [6.56, 10.56, 9.33], [12.34, 5.92, 11.49], [9.73, 2.81, 12.05], [9.93, 10.42, 7.2], [13.85, 13.15, 3.64], [2.03, 6.61, 1.54], [8.86, 6.36, 13.44], [13.87, 9.82, 1.59], [0.45, 7.88, 7.46], [9.32, 12.51, 15.06], [5.8, 12.06, 1.36], [6.52, 5.0, 4.15], [4.97, 8.53, 3.23], [5.49, 5.69, 0.63], [2.84, 5.9, 5.18], [1.86, 12.66, 1.28], [13.12, 9.88, 5.46], [7.26, 10.24, 12.98], [8.74, 4.21, 1.38], [0.75, 7.23, 11.35], [14.06, 6.84, 3.83], [1.57, 15.01, 13.18], [12.03, 3.61, 14.78], [11.55, 3.99, 3.48], [9.74, 12.17, 10.86], [15.09, 0.8, 8.06], [1.03, 12.1, 6.88], [9.73, 7.63, 4.37], [3.51, 3.25, 2.88], [7.16, 11.1, 4.92], [2.21, 2.6, 10.59], [9.6, 8.37, 10.27], [10.43, 11.44, 3.13], [1.49, 9.72, 3.92], [2.78, 10.14, 10.13], [14.4, 6.88, 14.61], [3.57, 5.34, 12.87], [5.85, 7.26, 11.02], [11.91, 3.31, 8.78], [15.02, 3.65, 2.32], [13.91, 13.38, 10.92], [11.31, 7.11, 1.14], [14.18, 0.66, 0.43], [11.08, 14.92, 12.96], [13.31, 9.86, 9.71], [11.97, 6.8, 7.54], [14.75, 4.07, 6.17], [0.92, 0.78, 4.34], [11.98, 1.18, 5.68], [13.09, 12.67, 14.91], [7.21, 7.55, 7.15], [8.51, 4.91, 9.73], [13.73, 1.98, 11.63], [12.41, 13.03, 7.27], [0.82, 3.56, 14.08], [3.78, 8.97, 14.48], [9.42, 4.32, 6.28], [8.02, 8.83, 1.15], [0.41, 10.58, 13.23]], "Mg": [[14.98, 4.66, 9.42], [2.12, 0.98, 1.09], [4.19, 15.0, 3.0], [5.5, 3.56, 10.79], [3.87, 12.24, 4.53]], "Zr": [[3.43, 14.89, 6.29], [6.55, 14.38, 4.89], [4.91, 13.02, 7.66], [4.65, 14.74, 15.02], [5.33, 1.75, 5.36], [2.76, 2.58, 6.8], [5.77, 13.72, 10.35], [6.78, 3.42, 13.65], [7.92, 1.18, 7.11], [7.85, 13.32, 7.63], [7.29, 14.22, 13.02], [4.21, 2.39, 14.52], [5.01, 0.81, 12.19], [6.37, 1.73, 1.46], [7.43, 1.02, 10.39], [8.37, 1.69, 4.19], [8.8, 1.26, 14.87], [8.11, 14.53, 2.21], [4.7, 1.13, 8.74], [9.47, 14.14, 5.27]]}}, "density": {"method": "The volume that VASP's r²SCAN gave after the learned potential's quench.", "known_error": "Against 31 measured amorphous metals it was 3% high on average, and its root-mean-square error in a change was 9%.", "g_per_cm3": 2.22}, "resistivity": {"method": "Calculated by the Kubo–Greenwood formula, in r²SCAN without spin, by our plane-wave PAW DFT code, at 500 eV on a shifted 3×3×3 mesh. The formula's delta function is broadened to a half-width of 0.1 eV at 1/e of its height. The conductivity is averaged over the axes. The structure is VASP's relaxed one, with no thermal motion, so the temperature enters only by the Fermi function. Spin–orbit coupling, localisation beyond the cell, and a real sample's impurities, voids and surfaces are left out.", "known_error": "It narrowly missed our bar on 93 measured amorphous metals with under 40% of Mn, Fe and Co. It was about 10% low on average, and the root-mean-square error of the logarithm was 26% (32% among films), against 53% for one constant. By a split made afterwards, the 71 that are based on transition metals give 21% against 28%, with 83% of clearly different pairs in the right order, where our bar is 85%. All ten that measure over 300 µΩ cm came out at 0.4 to 0.7 of that. Only one of the 93 held nitrogen, and none was a boride or phosphide of an early transition metal.", "at_300_k_microohm_cm": 109.0, "at_other_broadenings_microohm_cm": {"0.05 eV": 110.0, "0.2 eV": 121.0, "0.4 eV": 155.0}, "notes_on_the_results": {"cautions": ["Among the checked alloys that were calculated at 100 to 200 µΩ cm, one constant did as well as this method (22%), so a small difference from another such alloy may not be real."]}}, "density_of_states": {"method": "Our sums over the same levels, in r²SCAN without spin, by our plane-wave PAW DFT code, each broadened by exp(−x²/s²) with s = 0.15 eV, and counting both spins.", "known_error": "It wasn't checked against measurements. A measured Sommerfeld coefficient is larger than the bare one, by the electrons' coupling to vibrations and spins.", "at_the_fermi_level_per_ev_and_atom": 1.1}, "notes_on_the_results": {"caution": ["Some or all of this alloy's cells have partly unmixed, into domains about as wide as a cell. So the values can depend on the cell's size, and needn't be a uniform glass's."]}, "run_times": ["r²SCAN ground state and Kubo–Greenwood sums in our DFT code (98 atoms): 672 s on 16 vCPUs (AMD EPYC)."]}